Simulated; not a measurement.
{"formula": "Ti2SnN", "space_group": "R3m", "property": "Mössbauer parameters", "of": {"nucleus": "119Sn"}, "method": {"name": "r²SCAN", "program": "dft", "known_error": "In our tests its isomer shifts missed 27 measured ones by 0.12 mm/s on average, and its splittings were typically a quarter off, and too large for tin(II)."}, "notes": ["The parameters are for atoms at rest. Velocities are for the γ ray of 23.87 keV. The splitting has the sign of eQVzz, for the excited level's tabulated quadrupole moment Q of −132 mb (Stone, IAEA, INDC(NDS)-0833, 2021).", "The isomer shift is against CaSnO₃ or SnO₂, from the density at the nucleus by a straight line that is fitted to the measured shifts of 27 sites. How well it ranks similar crystals hasn't been tested.", "Spin–orbit coupling is left out, which can move the gradients at and beside Sn. In our tests it moved some heavy elements' by next to nothing, and Bi's in Bi₂Se₃ by over half."], "values": {"sites": {"Sn": {"isomer_shift_mm_per_s": 1.99, "quadrupole_splitting_mm_per_s": 2.2, "Vzz_1e21_V_per_m2": -26.5, "asymmetry": 0, "Vzz_axis": "along c"}}}, "structure": {"cell": {"a": 3.092, "c": 20.69}, "sites": [["Ti", "3a", 0, 0, 0], ["Ti", "3a", 0, 0, 0.2239], ["Sn", "3a", 0, 0, 0.4444], ["N", "3a", 0, 0, 0.6129]], "relaxed_in": "r²SCAN", "starting_structure": "a calculated one from the Alexandria database"}, "ground_state": {"method": "r²SCAN", "program": "dft", "energy_above_hull_meV_per_atom": 30, "magnetic_order": "none"}, "notes_on_the_results": {"notes": ["By Löwdin's projections, Sn's valence shell holds 1.42 s and 2.93 p electrons, of which the p orbital along the axis of Vzz holds 1.24 electrons, and the two across it 0.85 each on average. These counts move charge from anions to cations, so they compare only between sites with like neighbours, and to about 0.03 electron. In our tests such counts followed large changes of a gradient, but not always those of about 10%. In a few test crystals an s electron was worth about +3.6 mm/s of shift, and a p electron −0.4.", "The remaining notes are on the crystal's structure and ground state.", "Another structure of this formula, one from OQMD in space group P6_3/mmc, lies 20 meV per atom below the crystal."]}, "run_times": {"this_property": ["r²SCAN single point with electric field gradients (4 atoms, 21,168 k-points): 19 s on 16 vCPUs (AMD EPYC).", "r²SCAN single point with electric field gradients (4 atoms, 7,744 k-points): 54 s on 4 vCPUs (Intel Xeon).", "r²SCAN single point (4 atoms, 4,624 k-points): 59 s on 4 vCPUs (Intel Xeon).", "Together these used 13 vCPU-minutes."]}}